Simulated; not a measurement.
{"formula": "La2MgPt3P4", "space_group": "P-4m2", "property": "optical response and colour of a metal", "method": {"name": "r²SCAN", "program": "dft", "known_error": "In our tests on 21 metals, its reflectance near 633 nm missed the measured one by 4 percentage points in the median, but by 19 to 28 in copper, TiN and AuAl₂, and in an earlier test by 38 in VN."}, "notes": ["The spectrum is that of independent particles, without local fields or spin–orbit coupling. The free electrons' damping isn't calculated, but taken as 0.1 eV. The transitions between bands are smeared by 0.1 eV, and their lifetimes, which would smooth peaks and dips, are left out.", "A reflectance is a flat surface's at normal incidence, and the colour is that of its mirror reflection in daylight. They and ε are means over polarisations. The film is free-standing and has that mean ε, and the sunlight is AM1.5G. The sphere is far smaller than the wavelength, and a value for a range is a mean over photon energy.", "r²SCAN misplaces the f levels of La, so the transitions from or to them are unreliable.", "The lowest plasmon is taken as the first energy at which ε₁ rises through zero with an ε₂ under 2, or under 5 if that zero is sharp. The strongest peak of energy loss can lie far higher. Over 8 eV ε₁ often grazes zero, so the plasmon can be many eV wide, and another zero could have counted. Its energy hasn't been tested against measurement."], "values": {"unscreened_plasma_energy_of_free_electrons_eV": 2.51, "least_unscreened_plasma_energy_over_polarisations_eV": 1.93, "polarisation_of_plasmon_and_onset": "across c", "lowest_plasmon_eV": 16.7, "interband_onset_eV": null, "reflectance_percent": {"450 nm": 43, "550 nm": 42, "633 nm": 42, "650 nm": 42}, "permittivity_at_633_nm": {"ε1": 6.3, "ε2": 14}, "interband_ε2": {"0.5 eV": 56, "0.75 eV": 32, "1 eV": 20, "1.25 eV": 18, "1.5 eV": 16, "2 eV": 14, "3 eV": 13, "5 eV": 8.8}, "colour_CIELAB": {"L*": 71, "a*": 0, "b*": -1, "C*": 1}, "sunlight_absorbed_by_an_opaque_piece_percent": 52, "daylight_through_a_10_nm_film_percent": 32, "width_of_hyperbolic_range_eV": 0.0, "absorption_of_a_small_sphere_in_water_um2_per_um3": {"400 to 700 nm": 14, "700 to 1350 nm": 7.0}, "mean_interband_ε2_from_800_to_2500_nm": 26}, "structure": {"cell": {"a": 4.338, "c": 9.848}, "sites": [["La", "2g", 0, 0.5, 0.2629], ["Mg", "1a", 0, 0, 0], ["Pt", "1b", 0.5, 0.5, 0], ["Pt", "2g", 0, 0.5, 0.6064], ["P", "1c", 0.5, 0.5, 0.5], ["P", "1d", 0, 0, 0.5], ["P", "2g", 0, 0.5, 0.859]], "relaxed_in": "r²SCAN", "starting_structure": "a calculated one from the Alexandria database"}, "ground_state": {"method": "r²SCAN", "program": "dft", "energy_above_hull_meV_per_atom": 123, "magnetic_order": "none"}, "notes_on_the_results": {"notes": ["The free electrons' plasma energy is 2.51 eV (2.7 across c and 1.9 along c). The plasmon is given for light polarised across c, where the crystal conducts best. That polarisation's ε₁ first rises through zero at 1.63 eV, but with an ε₂ of 14 that is too damped to count as a plasmon. The lowest zero that is sharp, or has little loss, is the plasmon at 16.70 eV.", "For light polarised across c, the ε₂ of the transitions between bands is already over 1 at 0.3 eV, the lowest energy that is looked at, so no onset is given. A clear window, in which it stays under 1 just above the plasmon, is looked for only where the plasmon lies under 5 eV.", "At 633 nm, depending on the polarisation, it reflects 40% across c and 46% along c, a contrast of 6 points.", "The absorption of a small sphere of it in water has no strong, clear peak between 0.5 and 5 eV, but rises to 49 μm² per μm³ by 5 eV. The sphere's plasmon needs ε₁ near −3.5 and a small ε₂.", "From 0.78 eV to 1.63 eV, ε₁ is negative for one polarisation and positive for another, and that is the widest of several such stretches. But to count as hyperbolic it has to be larger in size than ε₂ in both, and no such range is 0.05 eV wide. Within that stretch it comes nearest at 0.92 eV, where ε is −9.7 + 27i across c and 5.2 + 15i along c."]}, "run_times": {"this_property": ["r²SCAN single point with independent-particle optics (10 atoms, 294 k-points, 147-point k-mesh for the optics, 148 bands, k·p interpolation between the k-points): 2.1 min on 4 vCPUs (Intel Xeon)."]}}